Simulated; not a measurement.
{"material": "IrGa on O-terminated diamond(001)", "family": "contacts to diamond", "design": {"semiconductor": "diamond", "face": "(001)", "contact": "IrGa", "termination": "O"}, "name": "IrGa on O-terminated diamond(001)", "semiconductor": "diamond", "semiconductor_face": "(001)", "contact": "IrGa", "contact_structure": "relaxed from COD 1523837", "contact_space_group": "Pm-3m", "spin": "none, so any magnetic order is left out", "terminating_element": "O", "segregated_element": null, "method": "Periodic cells of alternating semiconductor and contact, each with two interfaces and its own orientation of the contact, which takes the strain. The learned potential PET-MAD chose each cell's endings and arrangement. Our DFT code then relaxed all but the semiconductor's middle in r²SCAN (PAW, 480 eV). A barrier joins r²SCAN's Fermi level to the bulk's HSE06 band edges through the electrostatic potential in that middle, with spin–orbit coupling in the valence edge. It and the interface energy are means of the cell's two interfaces. The interface energy is against the bulk semiconductor and the strained contact, whose strain energy is the learned potential's, at the chemical potentials given, which are in the middle of any range that is left free, and against the pure element for any added atoms. That with no reservoir has each cell at the potentials that favour it least, of those that the two crystals allow. A relaxation has settled once its forces are under 0.12 eV/Å and the next step promises under 0.03 eV, or once they are under 0.35 eV/Å and two steps have gained under 0.03 eV.", "check_against_measurements": {"summary": "This method failed its comparison with measurements on such contacts. Against published hole barriers of 38 contacts on bare or terminated diamond, it was 0.62 eV off (root mean square), and 0.31 eV too high on average. The difference between two contacts or terminations was 0.66 eV off, which ties with the 0.67 eV of predicting none. Compounds and interface energies are unchecked. That comparison came before terminated faces were made to keep their order, and a rerun of most of those cases was no better. The calculated gap is 5.30 eV, against a measured 5.47 (as quoted by Baumann and Nemanich, Journal of Applied Physics 83, 2072, 1998). So these values are this method's, and aren't known to be a real contact's.", "properties": {}}, "notes": ["the interface energy includes the added atoms' binding, against their own gas or crystal, so it can be negative", "every interface is clean and at 0 K; the search lets the outer 3 to 4 Å of each crystal mix, which for a reactive metal can take up most or all of the contact, as that may be only 11 Å thick", "the search is short and can miss the lowest arrangement, and the barriers have no image lowering or band bending", "the k-mesh is shifted to leave out the zone's centre, so states at a band's very edge aren't sampled; a negative barrier means that the Fermi level lies in the band, and its size is rough", "VASP supplied the band edges' small steps from the k-mesh to the true extrema, and the spin–orbit shift", "each face has one terminating atom for each of its outer atoms, and the search favoured arrangements that keep that layer on it under the contact"], "electron_barrier_eV": 3.23, "hole_barrier_eV": 2.06, "hse06_band_gap_eV": 5.3, "interface_energy_J_per_m2": -1.92, "interface_energy_with_no_reservoir_J_per_m2": -1.59, "values_are": "means over the cells", "cells_without_a_result": 0, "barrier_standard_error_eV": 0.26, "barrier_standard_error_is": "from the 0.52 eV by which such a contact's cells usually scatter", "chemical_potentials_against_the_elements_eV": {"C": 0.0, "Ir": -0.43, "Ga": -0.43}, "cells": [{"contact_face": "(110)", "contact_strains_percent": [4.2, -6.1], "area_angstrom2": 50.7, "formula": "C160Ga26Ir22O16", "electron_barrier_eV": 3.49, "hole_barrier_eV": 1.81, "interface_energy_J_per_m2": -2.06, "rough_electron_barriers_at_the_semiconductors_upper_and_lower_faces_from_the_field_in_its_middle_eV": [3.24, 3.74], "k_mesh": [6, 4, 1], "largest_force_eV_per_angstrom": 0.208, "relaxation_settled": true, "thickest_mixed_layer_angstrom": 0.0, "contact_atoms": 48, "contact_atoms_over_3.6_angstrom_from_the_semiconductors": 40, "structure_from_the_learned_potential": {"lattice_angstrom": [[-5.035, 0.0, 0.0], [-2.518, -10.071, 0.0], [2.768, 4.647, 34.939]], "species": ["Ga", "Ir", "Ga", "Ir", "Ir", "Ga", "Ga", "Ir", "Ir", "Ga", "Ga", "Ga", "O", "O", "O", "O", "O", "O", "O", "O", "C", "C", "C", "C", "C", "C", "C", "C", "C", "C", "C", "C", "C", "C", "C", "C", "C", "C", "C", "C", "C", "C", "C", "C", "C", "C", "C", "C", "C", "C", "C", "C", "C", "C", "C", "C", "C", "C", "C", "C", "C", "C", "C", "C", "C", "C", "C", "C", "C", "C", "C", "C", "C", "C", "C", "C", "C", "C", "C", "C", "C", "C", "C", "C", "C", "C", "C", "C", "C", "C", "C", "C", "C", "C", "C", "C", "C", "C", "C", "C", "C", "C", "C", "C", "C", "C", "C", "C", "C", "C", "C", "C", "C", "C", "C", "C", "C", "C", "C", "C", "C", "C", "C", "C", "C", "C", "C", "C", "C", "C", "C", "C", "C", "C", "C", "C", "C", "C", "C", "C", "C", "C", "C", "C", "C", "C", "C", "C", "C", "C", "C", "C", "C", "C", "C", "C", "C", "C", "C", "C", "C", "C", "C", "C", "C", "C", "C", "C", "C", "C", "C", "C", "C", "C", "C", "C", "C", "C", "C", "C", "O", "O", "O", "O", "O", "O", "O", "O", "Ga", "Ga", "Ga", "Ir", "Ga", "Ir", "Ir", "Ga", "Ir", "Ga", "Ir", "Ga", "Ir", "Ga", "Ir", "Ga", "Ir", "Ga", "Ir", "Ga", "Ir", "Ga", "Ir", "Ga", "Ir", "Ga", "Ir", "Ga", "Ir", "Ga", "Ir", "Ga", "Ir", "Ga", "Ir", "Ga"], "cartesian_positions_angstrom": [[-1.889, -1.117, -11.736], [-2.507, -3.758, -11.915], [-4.953, -3.822, -11.749], [-5.866, -6.223, -11.868], [-3.793, -8.666, -11.786], [-6.317, -8.776, -11.665], [-3.339, -6.175, -11.626], [-4.352, -1.274, -11.692], [-1.084, -2.618, -9.993], [-6.194, -5.353, -9.639], [-3.756, -9.026, -9.452], [-3.763, -1.233, -9.26], [-2.477, -2.513, -8.437], [-5.036, -9.977, -8.389], [-2.488, -5.171, -8.393], [-7.532, -9.962, -8.367], [-4.925, -2.466, -8.324], [-4.942, -5.117, -8.332], [-3.764, -7.56, -7.915], [-6.284, -7.578, -7.883], [-2.089, -5.07, -7.116], [-2.059, -2.516, -7.114], [-2.49, -7.559, -7.062], [-5.42, -5.057, -7.085], [-5.454, -2.509, -7.066], [-5.06, -7.551, -7.06], [-2.933, -10.05, -7.058], [-4.613, -10.054, -7.069], [-5.115, -1.254, -6.239], [-2.433, -3.786, -6.288], [-5.112, -3.784, -6.249], [-2.438, -1.259, -6.271], [-2.48, -6.299, -6.231], [-5.064, -6.297, -6.214], [-2.556, -8.81, -6.214], [-4.995, -8.812, -6.218], [-3.772, -3.761, -5.434], [-3.772, -1.271, -5.426], [-3.771, -6.265, -5.365], [-6.294, -8.861, -5.36], [-6.293, -6.336, -5.3], [-1.262, -3.788, -5.29], [-1.265, -1.254, -5.283], [-3.776, -8.766, -5.289], [-3.768, -2.519, -4.495], [-3.778, -0.025, -4.473], [-3.772, -5.016, -4.486], [-6.291, -7.578, -4.446], [-3.78, -7.529, -4.436], [-6.296, -5.05, -4.428], [-3.779, -10.062, -4.426], [-1.264, -2.519, -4.423], [-5.036, -10.071, -3.561], [-5.036, -7.553, -3.561], [-5.036, -5.036, -3.561], [-2.518, -10.071, -3.561], [-2.518, -7.553, -3.561], [-2.518, -5.036, -3.561], [-2.518, -2.518, -3.561], [-5.036, -2.518, -3.561], [-5.036, -8.812, -2.67], [-5.036, -6.294, -2.67], [-5.036, -3.777, -2.67], [-2.518, -8.812, -2.67], [-2.518, -6.294, -2.67], [-2.518, -3.777, -2.67], [-2.518, -1.259, -2.67], [-5.036, -1.259, -2.67], [-1.259, -1.259, -1.78], [-3.777, -8.812, -1.78], [-3.777, -6.294, -1.78], [-3.777, -1.259, -1.78], [-6.294, -8.812, -1.78], [-6.294, -6.294, -1.78], [-1.259, -3.777, -1.78], [-3.777, -3.777, -1.78], [-3.777, -10.071, -0.89], [-3.777, -7.553, -0.89], [-3.777, -5.036, -0.89], [-3.777, 0.0, -0.89], [-6.294, -7.553, -0.89], [-6.294, -5.036, -0.89], [-1.259, -2.518, -0.89], [-3.777, -2.518, -0.89], [-5.036, -2.518, 0.0], [-2.518, -10.071, 0.0], [-2.518, -7.553, 0.0], [-2.518, -2.518, 0.0], [-5.036, -10.071, 0.0], [-5.036, -7.553, 0.0], [-5.036, -5.036, 0.0], [-2.518, -5.036, 0.0], [-5.036, -1.259, 0.89], [-2.518, -8.812, 0.89], [-2.518, -6.294, 0.89], [-2.518, -1.259, 0.89], [-5.036, -8.812, 0.89], [-5.036, -6.294, 0.89], [-5.036, -3.777, 0.89], [-2.518, -3.777, 0.89], [-3.777, -3.777, 1.78], [-3.777, -1.259, 1.78], [-6.294, -8.812, 1.78], [-1.259, -3.777, 1.78], [-1.259, -1.259, 1.78], [-3.777, -8.812, 1.78], [-3.777, -6.294, 1.78], [-6.294, -6.294, 1.78], [-3.777, -2.518, 2.67], [-6.294, -10.071, 2.67], [-6.294, -7.553, 2.67], [-1.259, -2.518, 2.67], [-3.777, -10.071, 2.67], [-3.777, -7.553, 2.67], [-3.777, -5.036, 2.67], [-1.259, -5.036, 2.67], [-2.518, -5.036, 3.561], [-2.518, -2.518, 3.561], [-5.036, -10.071, 3.561], [-5.036, -5.036, 3.561], [-5.036, -2.518, 3.561], [-2.518, -10.071, 3.561], [-2.518, -7.553, 3.561], [-5.036, -7.553, 3.561], [-5.04, -3.774, 4.45], [-5.035, -8.81, 4.45], [-2.516, -8.814, 4.45], [-2.516, -6.295, 4.445], [-2.52, -3.775, 4.448], [-5.033, -6.296, 4.449], [-5.038, -1.26, 4.45], [-2.521, -1.259, 4.451], [-3.768, -6.296, 5.336], [-1.267, -3.78, 5.339], [-3.775, -8.812, 5.341], [-6.293, -8.814, 5.339], [-3.78, -1.262, 5.342], [-1.261, -1.26, 5.34], [-3.775, -3.776, 5.339], [-6.298, -6.297, 5.338], [-1.269, -5.037, 6.222], [-3.771, -7.553, 6.226], [-3.774, -5.037, 6.222], [-1.263, -0.002, 6.226], [-3.78, -0.0, 6.228], [-1.269, -2.519, 6.227], [-3.777, -2.518, 6.234], [-6.295, -7.556, 6.228], [-5.041, -5.038, 7.079], [-5.031, -7.558, 7.098], [-2.521, -0.02, 7.116], [-5.042, -2.522, 7.104], [-2.523, -10.058, 7.119], [-2.515, -7.559, 7.13], [-2.522, -2.519, 7.136], [-2.521, -5.04, 7.142], [-5.033, -6.272, 7.959], [-5.03, -8.845, 7.971], [-5.046, -3.806, 7.964], [-5.044, -1.234, 7.975], [-2.518, -8.786, 8.046], [-2.514, -6.329, 8.04], [-2.524, -1.285, 8.047], [-2.527, -3.756, 8.039], [-3.812, -6.302, 8.896], [-6.248, -6.304, 8.895], [-3.814, -8.808, 8.911], [-3.828, -3.775, 8.892], [-1.228, -3.771, 8.899], [-1.223, -1.267, 8.91], [-6.249, -8.805, 8.91], [-3.828, -1.272, 8.91], [-3.795, -5.034, 9.723], [-6.288, -5.036, 9.723], [-3.793, -10.074, 9.738], [-6.28, -10.075, 9.737], [-5.863, -7.554, 9.75], [-4.189, -7.554, 9.75], [-0.865, -2.519, 9.78], [-4.201, -2.532, 9.77], [-2.487, -5.02, 10.552], [-2.513, -0.043, 10.58], [-5.02, -5.045, 10.591], [-2.513, -10.012, 10.59], [-3.866, -2.594, 11.052], [-1.199, -2.54, 11.074], [-6.234, -7.531, 11.076], [-3.803, -7.516, 11.074], [-2.505, -8.498, 12.131], [-2.558, -2.056, 12.141], [-5.072, -6.32, 12.274], [-2.565, -5.475, 12.734], [-5.363, -1.658, 14.255], [-2.402, -9.212, 14.434], [-2.839, -1.604, 14.455], [-4.902, -9.151, 14.351], [-4.243, -6.623, 14.584], [-3.703, -4.0, 14.335], [-1.127, -4.074, 14.599], [-6.72, -6.748, 14.587], [-2.669, -5.393, 16.734], [-5.176, -5.35, 16.64], [-4.497, -2.84, 16.681], [-1.991, -2.854, 16.645], [-1.362, -0.332, 16.684], [-3.888, -0.351, 16.58], [-5.802, -7.917, 16.714], [-3.284, -7.915, 16.64], [-1.066, -4.134, 18.807], [-3.584, -4.113, 18.83], [-2.963, -1.599, 18.792], [-0.441, -1.604, 18.8], [-2.325, -9.134, 18.832], [-4.844, -9.161, 18.806], [-4.205, -6.634, 18.834], [-1.687, -6.633, 18.83], [-4.542, -2.896, 20.905], [-2.022, -2.842, 20.997], [-1.434, -0.337, 20.894], [-3.947, -0.349, 20.954], [-5.746, -7.848, 20.945], [-3.246, -7.893, 21.032], [-2.587, -5.379, 20.966], [-5.095, -5.388, 21.076]]}, "structure_relaxed_in_r2scan": {"lattice_angstrom": [[-5.035, 0.0, 0.0], [-2.518, -10.071, 0.0], [2.848, 4.732, 35.021]], "species": ["Ga", "Ir", "Ga", "Ir", "Ir", "Ga", "Ga", "Ir", "Ir", "Ga", "Ga", "Ga", "O", "O", "O", "O", "O", "O", "O", "O", "C", "C", "C", "C", "C", "C", "C", "C", "C", "C", "C", "C", "C", "C", "C", "C", "C", "C", "C", "C", "C", "C", "C", "C", "C", "C", "C", "C", "C", "C", "C", "C", "C", "C", "C", "C", "C", "C", "C", "C", "C", "C", "C", "C", "C", "C", "C", "C", "C", "C", "C", "C", "C", "C", "C", "C", "C", "C", "C", "C", "C", "C", "C", "C", "C", "C", "C", "C", "C", "C", "C", "C", "C", "C", "C", "C", "C", "C", "C", "C", "C", "C", "C", "C", "C", "C", "C", "C", "C", "C", "C", "C", "C", "C", "C", "C", "C", "C", "C", "C", "C", "C", "C", "C", "C", "C", "C", "C", "C", "C", "C", "C", "C", "C", "C", "C", "C", "C", "C", "C", "C", "C", "C", "C", "C", "C", "C", "C", "C", "C", "C", "C", "C", "C", "C", "C", "C", "C", "C", "C", "C", "C", "C", "C", "C", "C", "C", "C", "C", "C", "C", "C", "C", "C", "C", "C", "C", "C", "C", "C", "O", "O", "O", "O", "O", "O", "O", "O", "Ga", "Ga", "Ga", "Ir", "Ga", "Ir", "Ir", "Ga", "Ir", "Ga", "Ir", "Ga", "Ir", "Ga", "Ir", "Ga", "Ir", "Ga", "Ir", "Ga", "Ir", "Ga", "Ir", "Ga", "Ir", "Ga", "Ir", "Ga", "Ir", "Ga", "Ir", "Ga", "Ir", "Ga", "Ir", "Ga"], "cartesian_positions_angstrom": [[-1.842, -1.137, -11.7], [-2.451, -3.766, -11.953], [-4.882, -3.876, -11.732], [-5.811, -6.239, -11.871], [-3.772, -8.682, -11.796], [-6.294, -8.786, -11.636], [-3.282, -6.204, -11.556], [-4.292, -1.296, -11.697], [-0.989, -2.644, -9.991], [-6.233, -5.263, -9.662], [-3.753, -9.013, -9.458], [-3.734, -1.24, -9.254], [-2.414, -2.47, -8.466], [-5.033, -9.961, -8.384], [-2.515, -5.154, -8.383], [-7.55, -9.972, -8.371], [-4.877, -2.472, -8.294], [-4.966, -5.126, -8.336], [-3.775, -7.565, -7.928], [-6.291, -7.589, -7.883], [-2.09, -5.065, -7.113], [-2.045, -2.513, -7.12], [-2.486, -7.558, -7.056], [-5.438, -5.054, -7.089], [-5.447, -2.506, -7.05], [-5.066, -7.558, -7.054], [-2.94, -10.051, -7.06], [-4.607, -10.051, -7.066], [-5.116, -1.25, -6.236], [-2.437, -3.781, -6.292], [-5.109, -3.78, -6.248], [-2.436, -1.258, -6.275], [-2.477, -6.294, -6.23], [-5.069, -6.293, -6.222], [-2.552, -8.815, -6.212], [-4.996, -8.817, -6.213], [-3.771, -3.773, -5.442], [-3.773, -1.263, -5.432], [-3.773, -6.264, -5.371], [-6.293, -8.846, -5.354], [-6.293, -6.335, -5.295], [-1.263, -3.784, -5.289], [-1.264, -1.25, -5.273], [-3.775, -8.768, -5.286], [-3.773, -2.521, -4.507], [-3.774, -0.022, -4.479], [-3.773, -5.019, -4.485], [-6.294, -7.573, -4.438], [-3.776, -7.526, -4.44], [-6.296, -5.045, -4.427], [-3.779, -10.059, -4.421], [-1.262, -2.522, -4.419], [-5.036, -10.071, -3.561], [-5.036, -7.553, -3.561], [-5.036, -5.036, -3.561], [-2.518, -10.071, -3.561], [-2.518, -7.553, -3.561], [-2.518, -5.036, -3.561], [-2.518, -2.518, -3.561], [-5.036, -2.518, -3.561], [-5.036, -8.812, -2.67], [-5.036, -6.294, -2.67], [-5.036, -3.777, -2.67], [-2.518, -8.812, -2.67], [-2.518, -6.294, -2.67], [-2.518, -3.777, -2.67], [-2.518, -1.259, -2.67], [-5.036, -1.259, -2.67], [-1.259, -1.259, -1.78], [-3.777, -8.812, -1.78], [-3.777, -6.294, -1.78], [-3.777, -1.259, -1.78], [-6.294, -8.812, -1.78], [-6.294, -6.294, -1.78], [-1.259, -3.777, -1.78], [-3.777, -3.777, -1.78], [-3.777, -10.071, -0.89], [-3.777, -7.553, -0.89], [-3.777, -5.036, -0.89], [-3.777, 0.0, -0.89], [-6.294, -7.553, -0.89], [-6.294, -5.036, -0.89], [-1.259, -2.518, -0.89], [-3.777, -2.518, -0.89], [-5.036, -2.518, 0.0], [-2.518, -10.071, 0.0], [-2.518, -7.553, 0.0], [-2.518, -2.518, 0.0], [-5.036, -10.071, 0.0], [-5.036, -7.553, 0.0], [-5.036, -5.036, 0.0], [-2.518, -5.036, 0.0], [-5.036, -1.259, 0.89], [-2.518, -8.812, 0.89], [-2.518, -6.294, 0.89], [-2.518, -1.259, 0.89], [-5.036, -8.812, 0.89], [-5.036, -6.294, 0.89], [-5.036, -3.777, 0.89], [-2.518, -3.777, 0.89], [-3.777, -3.777, 1.78], [-3.777, -1.259, 1.78], [-6.294, -8.812, 1.78], [-1.259, -3.777, 1.78], [-1.259, -1.259, 1.78], [-3.777, -8.812, 1.78], [-3.777, -6.294, 1.78], [-6.294, -6.294, 1.78], [-3.777, -2.518, 2.67], [-6.294, -10.071, 2.67], [-6.294, -7.553, 2.67], [-1.259, -2.518, 2.67], [-3.777, -10.071, 2.67], [-3.777, -7.553, 2.67], [-3.777, -5.036, 2.67], [-1.259, -5.036, 2.67], [-2.518, -5.036, 3.561], [-2.518, -2.518, 3.561], [-5.036, -10.071, 3.561], [-5.036, -5.036, 3.561], [-5.036, -2.518, 3.561], [-2.518, -10.071, 3.561], [-2.518, -7.553, 3.561], [-5.036, -7.553, 3.561], [-5.033, -3.777, 4.452], [-5.034, -8.811, 4.451], [-2.518, -8.813, 4.452], [-2.516, -6.298, 4.449], [-2.517, -3.775, 4.449], [-5.034, -6.295, 4.453], [-5.036, -1.261, 4.449], [-2.516, -1.258, 4.45], [-3.769, -6.295, 5.341], [-1.262, -3.777, 5.341], [-3.777, -8.81, 5.344], [-6.293, -8.813, 5.342], [-3.777, -1.261, 5.338], [-1.258, -1.26, 5.34], [-3.77, -3.777, 5.342], [-6.299, -6.295, 5.341], [-1.263, -5.037, 6.228], [-3.772, -7.553, 6.234], [-3.766, -5.037, 6.228], [-1.26, -0.001, 6.227], [-3.774, -0.002, 6.226], [-1.26, -2.516, 6.232], [-3.773, -2.517, 6.232], [-6.295, -7.555, 6.232], [-5.032, -5.037, 7.086], [-5.034, -7.555, 7.108], [-2.518, -0.016, 7.117], [-5.034, -2.512, 7.109], [-2.516, -10.054, 7.112], [-2.514, -7.555, 7.137], [-2.517, -2.514, 7.136], [-2.515, -5.039, 7.145], [-5.031, -6.271, 7.971], [-5.034, -8.842, 7.978], [-5.035, -3.802, 7.966], [-5.035, -1.223, 7.978], [-2.516, -8.791, 8.046], [-2.513, -6.322, 8.046], [-2.516, -1.28, 8.047], [-2.517, -3.753, 8.039], [-3.807, -6.304, 8.906], [-6.254, -6.304, 8.906], [-3.816, -8.808, 8.911], [-3.814, -3.765, 8.898], [-1.223, -3.764, 8.901], [-1.217, -1.265, 8.913], [-6.252, -8.807, 8.915], [-3.816, -1.268, 8.912], [-3.779, -5.032, 9.721], [-6.277, -5.03, 9.721], [-3.774, -10.073, 9.746], [-6.297, -10.074, 9.744], [-5.88, -7.555, 9.782], [-4.175, -7.562, 9.779], [-0.858, -2.514, 9.784], [-4.188, -2.52, 9.78], [-2.517, -5.025, 10.553], [-2.519, -0.061, 10.592], [-5.033, -5.023, 10.559], [-2.516, -10.005, 10.593], [-3.838, -2.563, 11.058], [-1.207, -2.54, 11.067], [-6.227, -7.518, 11.072], [-3.813, -7.546, 11.064], [-2.496, -8.238, 12.182], [-2.539, -1.882, 12.124], [-5.044, -5.455, 12.613], [-2.523, -5.378, 12.786], [-5.239, -1.569, 14.293], [-2.351, -9.072, 14.481], [-2.708, -1.458, 14.482], [-4.856, -9.008, 14.264], [-4.145, -6.588, 14.739], [-3.438, -3.857, 14.43], [-0.859, -4.084, 14.684], [-6.633, -6.664, 14.629], [-2.503, -5.315, 16.841], [-5.015, -5.288, 16.746], [-4.334, -2.774, 16.744], [-1.832, -2.78, 16.656], [-1.251, -0.267, 16.784], [-3.774, -0.26, 16.587], [-5.712, -7.835, 16.808], [-3.182, -7.855, 16.726], [-0.929, -4.041, 18.884], [-3.443, -4.038, 18.911], [-2.832, -1.534, 18.866], [-0.308, -1.526, 18.86], [-2.202, -9.071, 18.928], [-4.728, -9.089, 18.891], [-4.069, -6.555, 18.922], [-1.553, -6.555, 18.926], [-4.418, -2.814, 20.965], [-1.899, -2.761, 21.105], [-1.3, -0.27, 20.971], [-3.809, -0.284, 21.052], [-5.617, -7.764, 21.01], [-3.117, -7.824, 21.115], [-2.472, -5.302, 21.062], [-4.975, -5.309, 21.196]]}}, {"contact_face": "(110)", "contact_strains_percent": [1.9, -3.9], "area_angstrom2": 38.0, "formula": "C132Ga20Ir17O12", "electron_barrier_eV": 2.63, "hole_barrier_eV": 2.67, "interface_energy_J_per_m2": -1.68, "rough_electron_barriers_at_the_semiconductors_upper_and_lower_faces_from_the_field_in_its_middle_eV": [2.53, 2.73], "k_mesh": [6, 4, 1], "largest_force_eV_per_angstrom": 0.272, "relaxation_settled": true, "thickest_mixed_layer_angstrom": 0.0, "contact_atoms": 37, "contact_atoms_over_3.6_angstrom_from_the_semiconductors": 30, "structure_from_the_learned_potential": {"lattice_angstrom": [[5.035, 0.0, 0.0], [0.0, 7.553, 0.0], [0.233, 0.991, 37.095]], "species": ["Ga", "Ir", "Ga", "Ga", "Ir", "Ir", "Ir", "Ga", "Ga", "O", "O", "O", "O", "O", "O", "C", "C", "C", "C", "C", "C", "C", "C", "C", "C", "C", "C", "C", "C", "C", "C", "C", "C", "C", "C", "C", "C", "C", "C", "C", "C", "C", "C", "C", "C", "C", "C", "C", "C", "C", "C", "C", "C", "C", "C", "C", "C", "C", "C", "C", "C", "C", "C", "C", "C", "C", "C", "C", "C", "C", "C", "C", "C", "C", "C", "C", "C", "C", "C", "C", "C", "C", "C", "C", "C", "C", "C", "C", "C", "C", "C", "C", "C", "C", "C", "C", "C", "C", "C", "C", "C", "C", "C", "C", "C", "C", "C", "C", "C", "C", "C", "C", "C", "C", "C", "C", "C", "C", "C", "C", "C", "C", "C", "C", "C", "C", "C", "C", "C", "C", "C", "C", "C", "C", "C", "C", "C", "C", "C", "C", "C", "C", "C", "C", "C", "C", "C", "O", "O", "O", "O", "O", "O", "Ga", "Ga", "Ga", "Ir", "Ir", "Ir", "Ir", "Ga", "Ga", "Ga", "Ir", "Ga", "Ir", "Ga", "Ir", "Ga", "Ir", "Ga", "Ir", "Ga", "Ir", "Ga", "Ir", "Ga", "Ir", "Ga", "Ir", "Ga"], "cartesian_positions_angstrom": [[0.573, -0.066, -13.52], [4.754, 5.05, -13.574], [2.237, 5.084, -13.456], [3.747, 2.728, -13.374], [3.051, 0.1, -13.461], [1.324, 2.57, -13.661], [4.906, 1.408, -11.781], [4.952, 5.31, -11.245], [2.497, 0.029, -11.035], [1.241, 1.334, -10.187], [1.223, 6.239, -10.188], [3.725, 6.228, -10.124], [3.691, 1.283, -10.112], [5.026, 3.81, -9.712], [2.514, 3.775, -9.652], [0.81, 1.276, -8.88], [0.83, 6.281, -8.856], [4.188, 6.285, -8.827], [3.754, 3.786, -8.841], [4.197, 1.259, -8.847], [1.275, 3.781, -8.847], [1.177, 7.557, -8.052], [3.858, 0.0, -8.017], [1.208, 2.514, -8.017], [1.221, 5.042, -8.004], [3.82, 5.04, -7.984], [3.818, 2.516, -8.01], [2.515, 0.008, -7.207], [2.514, 2.488, -7.16], [2.518, 5.065, -7.142], [5.041, 5.004, -7.062], [5.032, 2.55, -7.073], [0.007, 7.551, -7.054], [2.515, 1.252, -6.257], [2.524, 6.311, -6.259], [2.511, 3.774, -6.252], [5.038, 6.288, -6.194], [5.037, 1.263, -6.203], [5.035, 3.776, -6.188], [3.771, 1.264, -5.341], [1.263, 1.257, -5.339], [1.27, 6.296, -5.343], [3.772, 6.3, -5.335], [1.264, 3.778, -5.331], [3.765, 3.774, -5.338], [1.266, -0.003, -4.449], [3.767, 5.035, -4.45], [1.268, 5.04, -4.448], [3.771, 0.006, -4.451], [3.766, 2.519, -4.448], [1.27, 2.519, -4.449], [2.518, 0.0, -3.561], [2.518, 2.518, -3.561], [2.518, 5.036, -3.561], [0.0, 0.0, -3.561], [0.0, 2.518, -3.561], [0.0, 5.036, -3.561], [2.518, 1.259, -2.67], [2.518, 3.777, -2.67], [2.518, 6.294, -2.67], [0.0, 1.259, -2.67], [0.0, 3.777, -2.67], [5.036, 6.294, -2.67], [3.777, 6.294, -1.78], [3.777, 1.259, -1.78], [3.777, 3.777, -1.78], [1.259, 6.294, -1.78], [1.259, 1.259, -1.78], [1.259, 3.777, -1.78], [3.777, 7.553, -0.89], [3.777, 2.518, -0.89], [3.777, 5.036, -0.89], [1.259, 7.553, -0.89], [1.259, 2.518, -0.89], [1.259, 5.036, -0.89], [0.0, 5.036, 0.0], [0.0, 0.0, 0.0], [0.0, 2.518, 0.0], [2.518, 5.036, 0.0], [2.518, 0.0, 0.0], [2.518, 2.518, 0.0], [0.0, 6.294, 0.89], [0.0, 1.259, 0.89], [0.0, 3.777, 0.89], [2.518, 6.294, 0.89], [2.518, 1.259, 0.89], [2.518, 3.777, 0.89], [1.259, 3.777, 1.78], [1.259, 6.294, 1.78], [1.259, 1.259, 1.78], [3.777, 3.777, 1.78], [3.777, 6.294, 1.78], [3.777, 1.259, 1.78], [1.259, 5.036, 2.67], [1.259, 7.553, 2.67], [1.259, 2.518, 2.67], [3.777, 5.036, 2.67], [3.777, 7.553, 2.67], [3.777, 2.518, 2.67], [2.518, 2.518, 3.561], [2.518, 5.036, 3.561], [2.518, 0.0, 3.561], [5.036, 2.518, 3.561], [5.036, 5.036, 3.561], [5.036, 0.0, 3.561], [2.513, 1.258, 4.444], [2.519, 3.777, 4.444], [5.034, 1.259, 4.45], [2.52, 6.294, 4.444], [0.005, 3.777, 4.447], [5.036, 6.295, 4.445], [1.264, 1.258, 5.334], [3.777, 3.779, 5.332], [1.264, 3.782, 5.337], [3.776, 6.294, 5.338], [3.766, 1.265, 5.33], [1.262, 6.296, 5.333], [3.774, 0.006, 6.22], [1.264, 2.518, 6.223], [1.258, 0.001, 6.225], [3.775, 5.034, 6.228], [3.773, 2.52, 6.225], [1.261, 5.04, 6.227], [5.032, 0.008, 7.098], [0.0, 2.516, 7.098], [0.001, 5.041, 7.104], [2.52, 7.548, 7.122], [2.516, 2.525, 7.128], [2.519, 5.03, 7.126], [5.034, 6.326, 7.97], [5.034, 3.756, 7.969], [-0.002, 1.261, 7.994], [2.515, 1.26, 8.002], [2.522, 3.8, 8.037], [2.517, 6.266, 8.026], [3.776, 1.255, 8.891], [1.224, 6.286, 8.893], [1.223, 3.788, 8.895], [3.809, 6.286, 8.896], [1.254, 1.257, 8.898], [3.816, 3.785, 8.905], [3.774, 2.527, 9.733], [1.252, 2.535, 9.733], [3.758, 7.535, 9.732], [1.284, 7.533, 9.739], [0.858, 5.042, 9.767], [4.185, 5.044, 9.787], [2.518, 2.56, 10.553], [2.516, 7.513, 10.561], [0.002, 2.538, 10.577], [5.019, 7.522, 10.583], [1.315, 5.072, 11.028], [3.781, 5.067, 11.07], [0.073, 4.801, 12.383], [4.668, 0.002, 12.761], [2.493, 2.468, 12.836], [5.015, 2.355, 12.994], [4.995, 6.049, 14.635], [3.33, 0.963, 14.962], [1.655, 3.662, 14.996], [2.464, 6.088, 14.685], [4.144, 3.594, 14.939], [0.848, 1.113, 14.98], [1.648, 7.334, 17.045], [4.186, 7.328, 17.032], [3.345, 4.871, 17.062], [0.808, 4.872, 17.057], [5.005, 2.331, 17.16], [2.495, 2.325, 17.047], [5.025, 6.117, 19.198], [2.503, 6.1, 19.218], [1.665, 3.579, 19.229], [4.17, 3.596, 19.241], [3.301, 1.049, 19.208], [0.8, 1.056, 19.233], [3.358, 4.871, 21.318], [0.826, 4.818, 21.385], [4.964, 2.274, 21.321], [2.477, 2.324, 21.455], [1.633, 7.355, 21.346], [4.136, 7.374, 21.455]]}, "structure_relaxed_in_r2scan": {"lattice_angstrom": [[5.035, 0.0, 0.0], [0.0, 7.553, 0.0], [0.26, 0.957, 37.202]], "species": ["Ga", "Ir", "Ga", "Ga", "Ir", "Ir", "Ir", "Ga", "Ga", "O", "O", "O", "O", "O", "O", "C", "C", "C", "C", "C", "C", "C", "C", "C", "C", "C", "C", "C", "C", "C", "C", "C", "C", "C", "C", "C", "C", "C", "C", "C", "C", "C", "C", "C", "C", "C", "C", "C", "C", "C", "C", "C", "C", "C", "C", "C", "C", "C", "C", "C", "C", "C", "C", "C", "C", "C", "C", "C", "C", "C", "C", "C", "C", "C", "C", "C", "C", "C", "C", "C", "C", "C", "C", "C", "C", "C", "C", "C", "C", "C", "C", "C", "C", "C", "C", "C", "C", "C", "C", "C", "C", "C", "C", "C", "C", "C", "C", "C", "C", "C", "C", "C", "C", "C", "C", "C", "C", "C", "C", "C", "C", "C", "C", "C", "C", "C", "C", "C", "C", "C", "C", "C", "C", "C", "C", "C", "C", "C", "C", "C", "C", "C", "C", "C", "C", "C", "C", "O", "O", "O", "O", "O", "O", "Ga", "Ga", "Ga", "Ir", "Ir", "Ir", "Ir", "Ga", "Ga", "Ga", "Ir", "Ga", "Ir", "Ga", "Ir", "Ga", "Ir", "Ga", "Ir", "Ga", "Ir", "Ga", "Ir", "Ga", "Ir", "Ga", "Ir", "Ga"], "cartesian_positions_angstrom": [[0.558, 0.006, -13.542], [4.761, 5.108, -13.631], [2.235, 5.12, -13.478], [3.764, 2.809, -13.386], [3.032, 0.124, -13.501], [1.341, 2.582, -13.722], [4.855, 1.451, -11.8], [4.958, 5.38, -11.307], [2.492, 0.062, -11.081], [1.22, 1.303, -10.208], [1.238, 6.226, -10.18], [3.735, 6.236, -10.129], [3.677, 1.285, -10.102], [5.022, 3.806, -9.74], [2.514, 3.777, -9.649], [0.816, 1.269, -8.894], [0.828, 6.285, -8.863], [4.193, 6.286, -8.839], [3.764, 3.783, -8.849], [4.195, 1.259, -8.849], [1.274, 3.785, -8.858], [1.18, 7.557, -8.056], [3.858, -0.0, -8.023], [1.211, 2.519, -8.029], [1.215, 5.039, -8.013], [3.818, 5.039, -7.998], [3.824, 2.516, -8.011], [2.516, 0.006, -7.215], [2.518, 2.493, -7.163], [2.516, 5.062, -7.155], [5.038, 5.004, -7.066], [5.038, 2.55, -7.074], [0.006, 7.551, -7.058], [2.514, 1.251, -6.267], [2.516, 6.31, -6.271], [2.513, 3.776, -6.253], [5.04, 6.29, -6.201], [5.04, 1.265, -6.205], [5.036, 3.774, -6.191], [3.77, 1.257, -5.346], [1.266, 1.257, -5.34], [1.271, 6.295, -5.34], [3.768, 6.297, -5.34], [1.264, 3.78, -5.333], [3.767, 3.777, -5.337], [1.263, -0.001, -4.45], [3.767, 5.035, -4.448], [1.268, 5.038, -4.447], [3.772, 0.002, -4.449], [3.766, 2.517, -4.452], [1.269, 2.518, -4.451], [2.518, 0.0, -3.561], [2.518, 2.518, -3.561], [2.518, 5.036, -3.561], [0.0, 0.0, -3.561], [0.0, 2.518, -3.561], [0.0, 5.036, -3.561], [2.518, 1.259, -2.67], [2.518, 3.777, -2.67], [2.518, 6.294, -2.67], [0.0, 1.259, -2.67], [0.0, 3.777, -2.67], [5.036, 6.294, -2.67], [3.777, 6.294, -1.78], [3.777, 1.259, -1.78], [3.777, 3.777, -1.78], [1.259, 6.294, -1.78], [1.259, 1.259, -1.78], [1.259, 3.777, -1.78], [3.777, 7.553, -0.89], [3.777, 2.518, -0.89], [3.777, 5.036, -0.89], [1.259, 7.553, -0.89], [1.259, 2.518, -0.89], [1.259, 5.036, -0.89], [0.0, 5.036, 0.0], [0.0, 0.0, 0.0], [0.0, 2.518, 0.0], [2.518, 5.036, 0.0], [2.518, 0.0, 0.0], [2.518, 2.518, 0.0], [0.0, 6.294, 0.89], [0.0, 1.259, 0.89], [0.0, 3.777, 0.89], [2.518, 6.294, 0.89], [2.518, 1.259, 0.89], [2.518, 3.777, 0.89], [1.259, 3.777, 1.78], [1.259, 6.294, 1.78], [1.259, 1.259, 1.78], [3.777, 3.777, 1.78], [3.777, 6.294, 1.78], [3.777, 1.259, 1.78], [1.259, 5.036, 2.67], [1.259, 7.553, 2.67], [1.259, 2.518, 2.67], [3.777, 5.036, 2.67], [3.777, 7.553, 2.67], [3.777, 2.518, 2.67], [2.518, 2.518, 3.561], [2.518, 5.036, 3.561], [2.518, 0.0, 3.561], [5.036, 2.518, 3.561], [5.036, 5.036, 3.561], [5.036, 0.0, 3.561], [2.517, 1.26, 4.443], [2.519, 3.776, 4.451], [5.035, 1.258, 4.451], [2.518, 6.293, 4.452], [0.003, 3.777, 4.453], [5.036, 6.295, 4.453], [1.266, 1.258, 5.335], [3.776, 3.781, 5.339], [1.263, 3.784, 5.34], [3.774, 6.292, 5.34], [3.768, 1.26, 5.336], [1.261, 6.291, 5.338], [3.772, 0.001, 6.227], [1.262, 2.519, 6.224], [1.263, -0.001, 6.227], [3.774, 5.036, 6.236], [3.775, 2.52, 6.228], [1.261, 5.038, 6.235], [5.035, 0.008, 7.108], [0.002, 2.511, 7.108], [0.002, 5.038, 7.111], [2.517, 7.545, 7.138], [2.517, 2.525, 7.134], [2.515, 5.034, 7.141], [5.036, 6.321, 7.98], [5.036, 3.754, 7.978], [-0.003, 1.259, 8.008], [2.518, 1.26, 8.017], [2.519, 3.8, 8.052], [2.517, 6.267, 8.049], [3.777, 1.255, 8.907], [1.221, 6.281, 8.91], [1.219, 3.788, 8.912], [3.813, 6.283, 8.906], [1.254, 1.258, 8.907], [3.818, 3.79, 8.914], [3.776, 2.532, 9.746], [1.258, 2.532, 9.748], [3.762, 7.532, 9.746], [1.279, 7.533, 9.754], [0.85, 5.038, 9.799], [4.185, 5.043, 9.805], [2.518, 2.564, 10.56], [2.518, 7.514, 10.572], [-0.0, 2.537, 10.6], [5.018, 7.52, 10.585], [1.273, 5.046, 11.058], [3.757, 5.061, 11.063], [0.012, 4.813, 12.458], [4.724, -0.022, 12.919], [2.503, 2.434, 12.943], [5.031, 2.36, 13.014], [5.032, 6.02, 14.79], [3.36, 0.967, 15.081], [1.697, 3.627, 15.119], [2.494, 6.089, 14.76], [4.17, 3.612, 14.949], [0.885, 1.111, 15.026], [1.656, 7.297, 17.104], [4.195, 7.309, 17.121], [3.368, 4.851, 17.129], [0.83, 4.837, 17.154], [5.026, 2.304, 17.225], [2.517, 2.304, 17.156], [5.048, 6.094, 19.272], [2.523, 6.074, 19.305], [1.69, 3.556, 19.33], [4.194, 3.572, 19.303], [3.306, 1.009, 19.291], [0.813, 1.029, 19.302], [3.394, 4.835, 21.399], [0.854, 4.805, 21.472], [4.978, 2.237, 21.379], [2.5, 2.305, 21.526], [1.659, 7.342, 21.442], [4.157, 7.353, 21.536]]}}, {"contact_face": "(100)", "contact_strains_percent": [-7.0, -7.0], "area_angstrom2": 31.7, "formula": "C90Ga20Ir16O10", "electron_barrier_eV": 3.5, "hole_barrier_eV": 1.8, "interface_energy_J_per_m2": -1.93, "rough_electron_barriers_at_the_semiconductors_upper_and_lower_faces_from_the_field_in_its_middle_eV": [3.56, 3.43], "k_mesh": [6, 6, 1], "largest_force_eV_per_angstrom": 0.257, "relaxation_settled": true, "thickest_mixed_layer_angstrom": 0.0, "contact_atoms": 36, "contact_atoms_over_3.6_angstrom_from_the_semiconductors": 28, "structure_from_the_learned_potential": {"lattice_angstrom": [[2.518, 5.035, 0.0], [-5.035, 2.518, 0.0], [0.83, 0.38, 34.135]], "species": ["Ir", "Ir", "Ir", "Ir", "Ga", "Ga", "Ga", "Ga", "O", "O", "O", "O", "O", "C", "C", "C", "C", "C", "C", "C", "C", "C", "C", "C", "C", "C", "C", "C", "C", "C", "C", "C", "C", "C", "C", "C", "C", "C", "C", "C", "C", "C", "C", "C", "C", "C", "C", "C", "C", "C", "C", "C", "C", "C", "C", "C", "C", "C", "C", "C", "C", "C", "C", "C", "C", "C", "C", "C", "C", "C", "C", "C", "C", "C", "C", "C", "C", "C", "C", "C", "C", "C", "C", "C", "C", "C", "C", "C", "C", "C", "C", "C", "C", "C", "C", "C", "C", "C", "C", "C", "C", "C", "C", "O", "O", "O", "O", "O", "Ga", "Ga", "Ga", "Ga", "Ir", "Ir", "Ir", "Ir", "Ga", "Ga", "Ga", "Ga", "Ir", "Ir", "Ir", "Ir", "Ga", "Ga", "Ga", "Ga", "Ir", "Ir", "Ir", "Ir", "Ga", "Ga", "Ga", "Ga"], "cartesian_positions_angstrom": [[-0.632, 2.966, -12.53], [0.628, 5.492, -12.42], [-3.162, 4.228, -12.391], [-1.903, 6.78, -12.211], [-1.246, 4.824, -10.877], [1.203, 3.573, -10.856], [-2.482, 2.362, -10.841], [-0.058, 1.152, -10.762], [-1.251, 2.023, -9.418], [-1.226, 4.33, -9.089], [1.242, 3.362, -9.03], [-3.782, 3.63, -8.791], [-1.275, 6.466, -8.751], [-3.784, 4.964, -8.073], [-1.244, 5.174, -8.076], [-1.259, 1.937, -7.979], [-3.782, 2.523, -7.926], [1.268, 5.461, -7.747], [0.004, 2.434, -7.173], [-2.51, 5.035, -7.172], [-2.505, 2.468, -7.125], [0.012, 5.065, -7.126], [-0.018, 0.012, -7.066], [-0.01, 3.759, -6.296], [-2.474, 3.762, -6.272], [-2.54, 6.282, -6.238], [-0.037, 6.301, -6.17], [0.043, 1.261, -6.173], [-1.251, 3.774, -5.366], [1.247, 3.763, -5.363], [-3.746, 3.776, -5.332], [-1.278, 6.292, -5.322], [-1.254, 1.263, -5.31], [-3.77, 5.037, -4.451], [-1.263, 5.035, -4.455], [1.255, 5.028, -4.453], [-1.256, 2.518, -4.449], [-3.779, 2.514, -4.443], [0.0, 5.036, -3.561], [-2.518, 2.518, -3.561], [-2.518, 5.036, -3.561], [0.0, 0.0, -3.561], [0.0, 2.518, -3.561], [0.0, 6.294, -2.67], [-2.518, 3.777, -2.67], [-2.518, 6.294, -2.67], [0.0, 1.259, -2.67], [0.0, 3.777, -2.67], [1.259, 3.777, -1.78], [-1.259, 1.259, -1.78], [-1.259, 3.777, -1.78], [-1.259, 6.294, -1.78], [-3.777, 3.777, -1.78], [1.259, 5.036, -0.89], [-1.259, 2.518, -0.89], [-1.259, 5.036, -0.89], [-3.777, 2.518, -0.89], [1.259, 2.518, -0.89], [-2.518, 5.036, 0.0], [0.0, 0.0, 0.0], [0.0, 2.518, 0.0], [0.0, 5.036, 0.0], [-2.518, 2.518, 0.0], [-2.518, 6.294, 0.89], [0.0, 1.259, 0.89], [0.0, 3.777, 0.89], [-2.518, 1.259, 0.89], [-2.518, 3.777, 0.89], [-1.259, 3.777, 1.78], [-1.259, 6.294, 1.78], [-3.777, 3.777, 1.78], [1.259, 3.777, 1.78], [-1.259, 1.259, 1.78], [-1.259, 5.036, 2.67], [-3.777, 2.518, 2.67], [1.259, 2.518, 2.67], [1.259, 5.036, 2.67], [-1.259, 2.518, 2.67], [0.0, 2.518, 3.561], [0.0, 5.036, 3.561], [-2.518, 2.518, 3.561], [-2.518, 5.036, 3.561], [0.0, 0.0, 3.561], [0.002, 1.259, 4.418], [-2.503, 3.78, 4.442], [-0.012, 6.291, 4.448], [-2.527, 6.288, 4.474], [0.011, 3.783, 4.473], [-3.756, 3.778, 5.282], [-1.278, 1.25, 5.3], [-1.29, 6.293, 5.368], [-1.215, 3.78, 5.377], [1.25, 3.77, 5.411], [-3.789, 2.564, 6.166], [-1.239, 2.473, 6.204], [1.258, 5.082, 6.258], [-3.785, 4.96, 6.262], [-1.268, 5.051, 6.31], [-2.525, 2.547, 6.981], [0.023, 0.391, 7.035], [-0.016, 2.022, 7.096], [-2.552, 4.934, 7.173], [0.024, 5.215, 7.192], [-2.54, 1.473, 7.833], [-2.494, 3.637, 7.833], [0.143, 4.467, 8.299], [-4.888, 2.448, 8.334], [-0.041, 2.286, 8.465], [-3.141, 5.868, 8.902], [-4.411, 3.572, 9.835], [-1.566, 2.712, 9.981], [-0.308, 5.229, 10.014], [-2.482, 4.731, 10.998], [-1.066, 0.863, 11.618], [-3.601, 2.09, 11.599], [0.179, 3.396, 11.654], [-1.718, 2.772, 13.207], [-4.162, 3.993, 13.229], [-0.483, 5.232, 13.247], [-2.926, 6.475, 13.23], [-1.058, 0.838, 14.856], [-3.573, 2.093, 14.95], [0.202, 3.348, 14.939], [-2.32, 4.607, 14.924], [-1.674, 2.709, 16.608], [-4.225, 3.981, 16.61], [-0.411, 5.238, 16.603], [-2.957, 6.512, 16.601], [-1.06, 0.827, 18.31], [-3.574, 2.088, 18.313], [0.2, 3.352, 18.33], [-2.316, 4.608, 18.269], [-1.714, 2.717, 19.974], [-4.192, 3.959, 19.967], [-0.453, 5.268, 19.987], [-2.915, 6.497, 19.972]]}, "structure_relaxed_in_r2scan": {"lattice_angstrom": [[2.518, 5.035, 0.0], [-5.035, 2.518, 0.0], [0.689, 0.445, 34.398]], "species": ["Ir", "Ir", "Ir", "Ir", "Ga", "Ga", "Ga", "Ga", "O", "O", "O", "O", "O", "C", "C", "C", "C", "C", "C", "C", "C", "C", "C", "C", "C", "C", "C", "C", "C", "C", "C", "C", "C", "C", "C", "C", "C", "C", "C", "C", "C", "C", "C", "C", "C", "C", "C", "C", "C", "C", "C", "C", "C", "C", "C", "C", "C", "C", "C", "C", "C", "C", "C", "C", "C", "C", "C", "C", "C", "C", "C", "C", "C", "C", "C", "C", "C", "C", "C", "C", "C", "C", "C", "C", "C", "C", "C", "C", "C", "C", "C", "C", "C", "C", "C", "C", "C", "C", "C", "C", "C", "C", "C", "O", "O", "O", "O", "O", "Ga", "Ga", "Ga", "Ga", "Ir", "Ir", "Ir", "Ir", "Ga", "Ga", "Ga", "Ga", "Ir", "Ir", "Ir", "Ir", "Ga", "Ga", "Ga", "Ga", "Ir", "Ir", "Ir", "Ir", "Ga", "Ga", "Ga", "Ga"], "cartesian_positions_angstrom": [[-0.558, 2.96, -12.426], [0.678, 5.483, -12.598], [-3.08, 4.23, -12.576], [-1.842, 6.776, -12.148], [-1.164, 4.82, -10.906], [1.283, 3.527, -10.883], [-2.42, 2.377, -10.902], [-0.028, 1.13, -10.825], [-1.252, 1.998, -9.409], [-1.229, 4.345, -9.103], [1.231, 3.357, -9.029], [-3.771, 3.634, -8.779], [-1.298, 6.463, -8.734], [-3.78, 4.947, -8.076], [-1.26, 5.181, -8.083], [-1.258, 1.938, -7.988], [-3.785, 2.524, -7.916], [1.264, 5.461, -7.755], [-0.0, 2.448, -7.176], [-2.514, 5.036, -7.174], [-2.503, 2.467, -7.12], [0.001, 5.078, -7.128], [-0.012, 0.031, -7.059], [-0.019, 3.767, -6.303], [-2.476, 3.77, -6.269], [-2.545, 6.288, -6.246], [-0.038, 6.301, -6.169], [0.036, 1.273, -6.174], [-1.251, 3.776, -5.364], [1.244, 3.764, -5.372], [-3.749, 3.777, -5.331], [-1.285, 6.294, -5.321], [-1.257, 1.268, -5.308], [-3.771, 5.038, -4.455], [-1.262, 5.033, -4.454], [1.253, 5.028, -4.456], [-1.258, 2.525, -4.446], [-3.776, 2.518, -4.441], [0.0, 5.036, -3.561], [-2.518, 2.518, -3.561], [-2.518, 5.036, -3.561], [0.0, 0.0, -3.561], [0.0, 2.518, -3.561], [0.0, 6.294, -2.67], [-2.518, 3.777, -2.67], [-2.518, 6.294, -2.67], [0.0, 1.259, -2.67], [0.0, 3.777, -2.67], [1.259, 3.777, -1.78], [-1.259, 1.259, -1.78], [-1.259, 3.777, -1.78], [-1.259, 6.294, -1.78], [-3.777, 3.777, -1.78], [1.259, 5.036, -0.89], [-1.259, 2.518, -0.89], [-1.259, 5.036, -0.89], [-3.777, 2.518, -0.89], [1.259, 2.518, -0.89], [-2.518, 5.036, 0.0], [0.0, 0.0, 0.0], [0.0, 2.518, 0.0], [0.0, 5.036, 0.0], [-2.518, 2.518, 0.0], [-2.518, 6.294, 0.89], [0.0, 1.259, 0.89], [0.0, 3.777, 0.89], [-2.518, 1.259, 0.89], [-2.518, 3.777, 0.89], [-1.259, 3.777, 1.78], [-1.259, 6.294, 1.78], [-3.777, 3.777, 1.78], [1.259, 3.777, 1.78], [-1.259, 1.259, 1.78], [-1.259, 5.036, 2.67], [-3.777, 2.518, 2.67], [1.259, 2.518, 2.67], [1.259, 5.036, 2.67], [-1.259, 2.518, 2.67], [0.0, 2.518, 3.561], [0.0, 5.036, 3.561], [-2.518, 2.518, 3.561], [-2.518, 5.036, 3.561], [0.0, 0.0, 3.561], [-0.001, 1.258, 4.412], [-2.495, 3.782, 4.437], [-0.016, 6.287, 4.44], [-2.529, 6.288, 4.477], [0.011, 3.783, 4.474], [-3.754, 3.779, 5.265], [-1.279, 1.253, 5.286], [-1.283, 6.298, 5.36], [-1.217, 3.782, 5.375], [1.249, 3.77, 5.409], [-3.784, 2.568, 6.157], [-1.241, 2.472, 6.196], [1.259, 5.089, 6.259], [-3.774, 4.955, 6.246], [-1.27, 5.054, 6.31], [-2.519, 2.549, 6.98], [0.03, 0.398, 7.031], [-0.007, 2.024, 7.083], [-2.555, 4.919, 7.161], [0.022, 5.224, 7.199], [-2.55, 1.474, 7.824], [-2.476, 3.632, 7.832], [0.116, 4.486, 8.321], [-4.9, 2.449, 8.324], [0.012, 2.288, 8.432], [-3.214, 5.867, 8.861], [-4.509, 3.564, 9.856], [-1.696, 2.786, 10.12], [-0.394, 5.259, 10.05], [-2.598, 4.832, 10.978], [-1.169, 0.928, 11.617], [-3.693, 2.167, 11.728], [0.068, 3.467, 11.79], [-1.805, 2.808, 13.312], [-4.271, 4.063, 13.295], [-0.561, 5.316, 13.327], [-3.026, 6.542, 13.282], [-1.139, 0.896, 14.851], [-3.664, 2.154, 15.18], [0.11, 3.419, 15.207], [-2.42, 4.677, 14.875], [-1.777, 2.787, 16.769], [-4.289, 4.044, 16.77], [-0.521, 5.306, 16.77], [-3.029, 6.558, 16.769], [-1.144, 0.897, 18.323], [-3.66, 2.16, 18.633], [0.114, 3.417, 18.652], [-2.402, 4.673, 18.348], [-1.784, 2.777, 20.189], [-4.281, 4.031, 20.188], [-0.526, 5.318, 20.188], [-3.012, 6.562, 20.183]]}}, {"contact_face": "(100)", "contact_strains_percent": [5.2, 5.2], "area_angstrom2": 50.7, "formula": "C160Ga25Ir20O16", "electron_barrier_eV": 3.31, "hole_barrier_eV": 1.98, "interface_energy_J_per_m2": -2.02, "k_mesh": [4, 4, 1], "largest_force_eV_per_angstrom": 0.24, "relaxation_settled": true, "thickest_mixed_layer_angstrom": 0.0, "contact_atoms": 45, "contact_atoms_over_3.6_angstrom_from_the_semiconductors": 35, "structure_from_the_learned_potential": {"lattice_angstrom": [[5.035, 5.035, 0.0], [-5.035, 5.035, 0.0], [0.646, -2.238, 34.277]], "species": ["Ga", "Ga", "Ga", "Ga", "Ga", "Ir", "Ir", "Ir", "Ir", "Ir", "Ga", "Ga", "Ga", "Ga", "Ga", "O", "O", "O", "O", "O", "O", "O", "O", "C", "C", "C", "C", "C", "C", "C", "C", "C", "C", "C", "C", "C", "C", "C", "C", "C", "C", "C", "C", "C", "C", "C", "C", "C", "C", "C", "C", "C", "C", "C", "C", "C", "C", "C", "C", "C", "C", "C", "C", "C", "C", "C", "C", "C", "C", "C", "C", "C", "C", "C", "C", "C", "C", "C", "C", "C", "C", "C", "C", "C", "C", "C", "C", "C", "C", "C", "C", "C", "C", "C", "C", "C", "C", "C", "C", "C", "C", "C", "C", "C", "C", "C", "C", "C", "C", "C", "C", "C", "C", "C", "C", "C", "C", "C", "C", "C", "C", "C", "C", "C", "C", "C", "C", "C", "C", "C", "C", "C", "C", "C", "C", "C", "C", "C", "C", "C", "C", "C", "C", "C", "C", "C", "C", "C", "C", "C", "C", "C", "C", "C", "C", "C", "C", "C", "C", "C", "C", "C", "C", "C", "C", "C", "C", "C", "C", "C", "C", "C", "C", "C", "C", "C", "C", "C", "C", "C", "C", "C", "C", "O", "O", "O", "O", "O", "O", "O", "O", "Ga", "Ga", "Ga", "Ga", "Ga", "Ir", "Ir", "Ir", "Ir", "Ir", "Ga", "Ga", "Ga", "Ga", "Ga", "Ir", "Ir", "Ir", "Ir", "Ir", "Ga", "Ga", "Ga", "Ga", "Ga", "Ir", "Ir", "Ir", "Ir", "Ir"], "cartesian_positions_angstrom": [[-3.528, 6.076, -13.996], [0.767, 8.087, -13.937], [2.792, 3.898, -13.78], [-0.372, 4.93, -13.783], [-1.635, 2.136, -12.963], [-0.948, 7.021, -12.444], [4.65, 5.005, -12.443], [-2.471, 4.542, -12.349], [1.54, 5.455, -12.266], [1.236, 2.453, -11.971], [1.123, 7.839, -11.302], [-0.385, 4.108, -10.902], [3.066, 3.89, -10.779], [-2.297, 6.144, -10.364], [-0.237, 1.2, -10.28], [-1.171, 2.572, -9.328], [-1.376, 7.593, -9.295], [-1.114, 5.054, -9.272], [3.674, 5.038, -9.25], [-3.773, 5.859, -8.995], [1.246, 8.634, -8.832], [1.264, 6.284, -8.739], [1.268, 3.843, -8.718], [-3.777, 4.874, -8.048], [-1.231, 2.933, -8.014], [-1.224, 4.608, -7.981], [-1.295, 7.978, -7.981], [3.754, 4.613, -7.957], [1.254, 7.518, -7.96], [1.264, 5.127, -7.906], [1.261, 2.811, -7.848], [-2.509, 4.963, -7.168], [-0.001, 9.996, -7.155], [0.002, 2.565, -7.147], [2.51, 2.57, -7.127], [-2.499, 2.542, -7.126], [-0.025, 7.571, -7.119], [-0.005, 5.012, -7.09], [2.529, 5.015, -7.082], [-2.514, 6.286, -6.299], [-0.006, 1.253, -6.296], [-0.044, 6.299, -6.244], [2.556, 6.306, -6.246], [-2.537, 3.768, -6.204], [0.022, 8.801, -6.198], [0.021, 3.794, -6.164], [2.493, 3.8, -6.156], [-3.775, 6.291, -5.381], [-1.278, 6.293, -5.356], [1.257, 6.299, -5.354], [-1.245, 1.259, -5.357], [-1.267, 3.774, -5.321], [1.259, 8.811, -5.314], [-1.251, 8.812, -5.316], [1.257, 3.782, -5.289], [-3.775, 5.042, -4.453], [-1.264, 5.038, -4.452], [-1.252, 2.515, -4.452], [3.782, 5.042, -4.447], [-1.263, 7.55, -4.45], [1.26, 7.549, -4.448], [1.257, 2.512, -4.447], [1.258, 5.05, -4.439], [0.0, 0.0, -3.561], [0.0, 2.518, -3.561], [-2.518, 2.518, -3.561], [-2.518, 5.036, -3.561], [2.518, 2.518, -3.561], [2.518, 5.036, -3.561], [0.0, 5.036, -3.561], [0.0, 7.553, -3.561], [0.0, 1.259, -2.67], [0.0, 3.777, -2.67], [-2.518, 3.777, -2.67], [-2.518, 6.294, -2.67], [2.518, 3.777, -2.67], [2.518, 6.294, -2.67], [0.0, 6.294, -2.67], [0.0, 8.812, -2.67], [-3.777, 3.777, -1.78], [1.259, 1.259, -1.78], [-1.259, 1.259, -1.78], [-1.259, 3.777, -1.78], [-1.259, 6.294, -1.78], [3.777, 3.777, -1.78], [1.259, 3.777, -1.78], [1.259, 6.294, -1.78], [-3.777, 5.036, -0.89], [1.259, 2.518, -0.89], [-1.259, 2.518, -0.89], [-1.259, 5.036, -0.89], [-1.259, 7.553, -0.89], [3.777, 5.036, -0.89], [1.259, 5.036, -0.89], [1.259, 7.553, -0.89], [-2.518, 2.518, 0.0], [-2.518, 5.036, 0.0], [0.0, 0.0, 0.0], [0.0, 2.518, 0.0], [0.0, 5.036, 0.0], [0.0, 7.553, 0.0], [2.518, 2.518, 0.0], [2.518, 5.036, 0.0], [-2.518, 3.777, 0.89], [-2.518, 6.294, 0.89], [0.0, 1.259, 0.89], [0.0, 3.777, 0.89], [0.0, 6.294, 0.89], [0.0, 8.812, 0.89], [2.518, 3.777, 0.89], [2.518, 6.294, 0.89], [-1.259, 1.259, 1.78], [-1.259, 3.777, 1.78], [-3.777, 3.777, 1.78], [1.259, 1.259, 1.78], [1.259, 3.777, 1.78], [1.259, 6.294, 1.78], [-1.259, 6.294, 1.78], [3.777, 3.777, 1.78], [-1.259, 2.518, 2.67], [-1.259, 5.036, 2.67], [-3.777, 5.036, 2.67], [1.259, 2.518, 2.67], [1.259, 5.036, 2.67], [1.259, 7.553, 2.67], [-1.259, 7.553, 2.67], [3.777, 5.036, 2.67], [0.0, 0.0, 3.561], [0.0, 2.518, 3.561], [-2.518, 2.518, 3.561], [-2.518, 5.036, 3.561], [2.518, 2.518, 3.561], [2.518, 5.036, 3.561], [0.0, 5.036, 3.561], [0.0, 7.553, 3.561], [2.517, 6.287, 4.447], [-2.524, 3.785, 4.446], [-0.001, 1.251, 4.447], [-2.517, 6.288, 4.449], [0.0, 3.787, 4.446], [2.522, 3.782, 4.448], [0.001, 6.287, 4.448], [-0.001, 8.817, 4.447], [1.265, 6.289, 5.338], [-1.262, 3.786, 5.328], [1.249, 8.82, 5.341], [-1.258, 6.286, 5.337], [1.268, 3.776, 5.334], [3.776, 6.28, 5.338], [1.252, 1.253, 5.338], [3.779, 3.778, 5.345], [-1.264, 2.517, 6.181], [-1.259, 7.549, 6.21], [1.251, 7.553, 6.204], [1.265, 2.513, 6.208], [-1.258, 5.039, 6.246], [1.271, 5.029, 6.244], [-3.79, 5.033, 6.251], [3.776, 5.025, 6.277], [-2.5, 2.533, 7.047], [-0.024, 2.53, 7.048], [-0.02, 7.54, 7.089], [-2.498, 7.541, 7.091], [-2.556, 5.034, 7.142], [0.042, 5.031, 7.138], [-5.031, 5.026, 7.192], [2.509, 5.028, 7.186], [-2.524, 3.743, 7.975], [0.012, 3.744, 7.976], [0.016, 6.311, 8.009], [-2.542, 6.311, 8.018], [-0.005, 1.307, 8.03], [2.523, 6.34, 8.028], [2.515, 3.705, 8.058], [0.001, 8.737, 8.058], [-1.258, 1.554, 8.736], [-1.257, 3.854, 8.794], [-1.262, 6.241, 8.85], [1.233, 3.345, 8.862], [1.289, 8.383, 8.853], [1.228, 1.672, 8.892], [1.286, 6.703, 8.871], [-1.259, 8.654, 8.952], [-1.259, 2.582, 9.61], [-1.259, 5.013, 9.63], [-1.262, 7.356, 9.729], [3.807, 4.573, 9.927], [1.153, 3.773, 10.162], [-3.654, 3.784, 10.15], [1.161, 1.299, 10.21], [1.334, 6.3, 10.185], [2.333, 4.92, 11.193], [-4.754, 4.917, 11.347], [1.925, 7.606, 11.565], [0.508, 2.701, 11.722], [-1.57, 6.802, 12.094], [-1.336, 1.387, 12.85], [0.223, 8.138, 13.274], [2.246, 3.736, 13.34], [-3.538, 5.818, 13.425], [-0.565, 4.855, 13.368], [1.438, 6.02, 14.332], [-2.568, 3.698, 14.46], [0.326, 2.766, 14.694], [4.344, 4.85, 14.784], [-1.61, 6.791, 14.812], [2.456, 3.772, 16.228], [-3.796, 5.868, 16.27], [0.388, 7.822, 16.106], [-0.72, 4.684, 16.18], [-1.781, 1.78, 16.012], [4.412, 4.775, 17.733], [-1.677, 6.79, 17.588], [-2.707, 3.78, 17.519], [1.326, 5.748, 17.478], [0.39, 2.84, 17.614], [2.443, 3.873, 19.108], [-3.645, 5.948, 19.106], [0.349, 7.678, 18.915], [-0.76, 4.737, 18.993], [-1.639, 1.763, 18.97]]}, "structure_relaxed_in_r2scan": {"lattice_angstrom": [[5.035, 5.035, 0.0], [-5.035, 5.035, 0.0], [0.428, -1.984, 34.181]], "species": ["Ga", "Ga", "Ga", "Ga", "Ga", "Ir", "Ir", "Ir", "Ir", "Ir", "Ga", "Ga", "Ga", "Ga", "Ga", "O", "O", "O", "O", "O", "O", "O", "O", "C", "C", "C", "C", "C", "C", "C", "C", "C", "C", "C", "C", "C", "C", "C", "C", "C", "C", "C", "C", "C", "C", "C", "C", "C", "C", "C", "C", "C", "C", "C", "C", "C", "C", "C", "C", "C", "C", "C", "C", "C", "C", "C", "C", "C", "C", "C", "C", "C", "C", "C", "C", "C", "C", "C", "C", "C", "C", "C", "C", "C", "C", "C", "C", "C", "C", "C", "C", "C", "C", "C", "C", "C", "C", "C", "C", "C", "C", "C", "C", "C", "C", "C", "C", "C", "C", "C", "C", "C", "C", "C", "C", "C", "C", "C", "C", "C", "C", "C", "C", "C", "C", "C", "C", "C", "C", "C", "C", "C", "C", "C", "C", "C", "C", "C", "C", "C", "C", "C", "C", "C", "C", "C", "C", "C", "C", "C", "C", "C", "C", "C", "C", "C", "C", "C", "C", "C", "C", "C", "C", "C", "C", "C", "C", "C", "C", "C", "C", "C", "C", "C", "C", "C", "C", "C", "C", "C", "C", "C", "C", "O", "O", "O", "O", "O", "O", "O", "O", "Ga", "Ga", "Ga", "Ga", "Ga", "Ir", "Ir", "Ir", "Ir", "Ir", "Ga", "Ga", "Ga", "Ga", "Ga", "Ir", "Ir", "Ir", "Ir", "Ir", "Ga", "Ga", "Ga", "Ga", "Ga", "Ir", "Ir", "Ir", "Ir", "Ir"], "cartesian_positions_angstrom": [[-3.535, 5.93, -13.946], [1.064, 7.715, -13.83], [2.93, 3.759, -13.73], [-0.218, 4.916, -13.7], [-1.251, 2.143, -13.183], [-0.877, 7.007, -12.377], [4.752, 4.902, -12.38], [-2.351, 4.398, -12.352], [1.753, 5.567, -12.297], [1.204, 2.514, -11.984], [1.177, 7.863, -11.204], [-0.359, 4.073, -10.841], [3.08, 3.857, -10.752], [-2.319, 6.106, -10.42], [-0.232, 1.201, -10.291], [-1.165, 2.573, -9.329], [-1.393, 7.591, -9.294], [-1.123, 5.049, -9.277], [3.672, 5.03, -9.256], [-3.77, 5.777, -9.073], [1.252, 8.593, -8.831], [1.262, 6.278, -8.717], [1.263, 3.898, -8.741], [-3.776, 4.849, -8.081], [-1.225, 2.933, -8.014], [-1.226, 4.61, -7.988], [-1.298, 7.971, -7.988], [3.75, 4.608, -7.965], [1.256, 7.498, -7.949], [1.26, 5.097, -7.912], [1.26, 2.79, -7.905], [-2.513, 4.959, -7.186], [-0.001, 9.997, -7.176], [0.012, 2.582, -7.147], [2.503, 2.583, -7.134], [-2.495, 2.536, -7.131], [-0.023, 7.571, -7.122], [-0.013, 5.01, -7.089], [2.528, 5.009, -7.082], [-2.519, 6.287, -6.31], [-0.002, 1.254, -6.31], [-0.044, 6.298, -6.25], [2.562, 6.299, -6.25], [-2.534, 3.765, -6.206], [0.018, 8.804, -6.2], [0.017, 3.792, -6.166], [2.498, 3.791, -6.158], [-3.778, 6.286, -5.39], [-1.279, 6.294, -5.364], [1.259, 6.298, -5.357], [-1.24, 1.259, -5.362], [-1.263, 3.78, -5.32], [1.26, 8.808, -5.323], [-1.255, 8.813, -5.315], [1.256, 3.777, -5.297], [-3.776, 5.037, -4.459], [-1.268, 5.043, -4.452], [-1.254, 2.516, -4.453], [3.785, 5.041, -4.45], [-1.264, 7.548, -4.45], [1.26, 7.549, -4.45], [1.258, 2.509, -4.453], [1.258, 5.043, -4.442], [0.0, 0.0, -3.561], [0.0, 2.518, -3.561], [-2.518, 2.518, -3.561], [-2.518, 5.036, -3.561], [2.518, 2.518, -3.561], [2.518, 5.036, -3.561], [0.0, 5.036, -3.561], [0.0, 7.553, -3.561], [0.0, 1.259, -2.67], [0.0, 3.777, -2.67], [-2.518, 3.777, -2.67], [-2.518, 6.294, -2.67], [2.518, 3.777, -2.67], [2.518, 6.294, -2.67], [0.0, 6.294, -2.67], [0.0, 8.812, -2.67], [-3.777, 3.777, -1.78], [1.259, 1.259, -1.78], [-1.259, 1.259, -1.78], [-1.259, 3.777, -1.78], [-1.259, 6.294, -1.78], [3.777, 3.777, -1.78], [1.259, 3.777, -1.78], [1.259, 6.294, -1.78], [-3.777, 5.036, -0.89], [1.259, 2.518, -0.89], [-1.259, 2.518, -0.89], [-1.259, 5.036, -0.89], [-1.259, 7.553, -0.89], [3.777, 5.036, -0.89], [1.259, 5.036, -0.89], [1.259, 7.553, -0.89], [-2.518, 2.518, 0.0], [-2.518, 5.036, 0.0], [0.0, 0.0, 0.0], [0.0, 2.518, 0.0], [0.0, 5.036, 0.0], [0.0, 7.553, 0.0], [2.518, 2.518, 0.0], [2.518, 5.036, 0.0], [-2.518, 3.777, 0.89], [-2.518, 6.294, 0.89], [0.0, 1.259, 0.89], [0.0, 3.777, 0.89], [0.0, 6.294, 0.89], [0.0, 8.812, 0.89], [2.518, 3.777, 0.89], [2.518, 6.294, 0.89], [-1.259, 1.259, 1.78], [-1.259, 3.777, 1.78], [-3.777, 3.777, 1.78], [1.259, 1.259, 1.78], [1.259, 3.777, 1.78], [1.259, 6.294, 1.78], [-1.259, 6.294, 1.78], [3.777, 3.777, 1.78], [-1.259, 2.518, 2.67], [-1.259, 5.036, 2.67], [-3.777, 5.036, 2.67], [1.259, 2.518, 2.67], [1.259, 5.036, 2.67], [1.259, 7.553, 2.67], [-1.259, 7.553, 2.67], [3.777, 5.036, 2.67], [0.0, 0.0, 3.561], [0.0, 2.518, 3.561], [-2.518, 2.518, 3.561], [-2.518, 5.036, 3.561], [2.518, 2.518, 3.561], [2.518, 5.036, 3.561], [0.0, 5.036, 3.561], [0.0, 7.553, 3.561], [2.52, 6.287, 4.45], [-2.526, 3.785, 4.448], [0.0, 1.251, 4.452], [-2.521, 6.287, 4.45], [0.006, 3.785, 4.451], [2.521, 3.783, 4.446], [0.002, 6.287, 4.453], [-0.005, 8.818, 4.449], [1.266, 6.291, 5.342], [-1.26, 3.784, 5.326], [1.244, 8.818, 5.338], [-1.262, 6.29, 5.338], [1.274, 3.786, 5.339], [3.778, 6.281, 5.343], [1.255, 1.253, 5.344], [3.774, 3.786, 5.344], [-1.254, 2.517, 6.184], [-1.259, 7.555, 6.206], [1.255, 7.558, 6.207], [1.266, 2.523, 6.206], [-1.26, 5.038, 6.244], [1.278, 5.034, 6.253], [-3.799, 5.032, 6.252], [3.778, 5.027, 6.285], [-2.497, 2.53, 7.047], [-0.014, 2.531, 7.054], [-0.022, 7.547, 7.087], [-2.495, 7.548, 7.094], [-2.565, 5.037, 7.138], [0.042, 5.037, 7.139], [-5.035, 5.03, 7.204], [2.518, 5.032, 7.2], [-2.532, 3.747, 7.972], [0.012, 3.749, 7.977], [0.023, 6.314, 8.006], [-2.542, 6.312, 8.011], [-0.009, 1.323, 8.032], [2.536, 6.359, 8.026], [2.516, 3.708, 8.075], [0.008, 8.737, 8.069], [-1.255, 1.523, 8.798], [-1.262, 3.83, 8.801], [-1.26, 6.23, 8.831], [1.233, 3.35, 8.867], [1.288, 8.384, 8.864], [1.225, 1.675, 8.893], [1.29, 6.707, 8.863], [-1.248, 8.635, 8.978], [-1.266, 2.639, 9.631], [-1.261, 5.015, 9.604], [-1.258, 7.328, 9.71], [3.814, 4.513, 9.988], [1.156, 3.776, 10.16], [-3.643, 3.785, 10.156], [1.156, 1.31, 10.206], [1.346, 6.303, 10.173], [2.343, 4.912, 11.213], [-4.761, 4.906, 11.358], [1.955, 7.599, 11.537], [0.507, 2.698, 11.713], [-1.562, 6.76, 12.06], [-1.342, 1.417, 12.85], [0.246, 8.03, 13.264], [2.277, 3.664, 13.326], [-3.514, 5.748, 13.409], [-0.535, 4.815, 13.331], [1.512, 5.876, 14.352], [-2.53, 3.561, 14.358], [0.326, 2.823, 14.678], [4.526, 4.835, 14.748], [-1.62, 6.764, 14.782], [2.758, 3.812, 16.2], [-3.792, 6.116, 16.268], [0.497, 7.462, 16.047], [-0.96, 4.661, 16.144], [-1.667, 1.75, 15.99], [4.621, 4.793, 17.713], [-1.669, 6.784, 17.595], [-2.839, 3.692, 17.458], [1.451, 5.59, 17.462], [0.385, 3.023, 17.614], [2.718, 3.909, 19.071], [-3.766, 6.183, 19.142], [0.43, 7.434, 18.882], [-1.044, 4.676, 18.979], [-1.623, 1.737, 18.962]]}}], "notes_on_the_results": {"notes": ["the search could add or remove atoms at the chemical potentials given, as if from a reservoir, and the interface energy includes what that gained; had the two crystals been their only source, with pure elements left over, the same cells would give −1.59 J/m², or less if those elements reacted in turn"]}, "run_times": ["structure search with the learned potential PET-MAD, 4 runs (136 to 224 atoms): 1,413 to 1,913 s each on 16 vCPUs (AMD EPYC).", "r²SCAN relaxation in our DFT code, 4 runs (136 to 224 atoms): 249 to 1,149 s each on 16 vCPUs (Intel Xeon).", "r²SCAN single point in our DFT code, 4 runs (136 to 224 atoms): 537 to 1,446 s each on 16 vCPUs (Intel Xeon)."]}